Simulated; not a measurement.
{"property": "hyperfine couplings of a paramagnetic defect, as ESR and ENDOR would see them", "host": "crystalline InGaZnO₄, with Ga and Zn ordered in rows", "formula": "InGaZnO4", "defect": "a vacancy of Zn next to a vacancy of Zn", "symbol": "v_Zn–v_Zn", "charge": -1, "spin_S": "1/2", "method": "Every coupling is calculated by DFT, and not measured, in the plane-wave PAW program VASP 6.6.1 (a patched build), with the tensors as in Szász, Hornos, Marsman and Gali (Phys. Rev. B 88, 075202). Each is under its method's name: the screened hybrid HSE06; DD-PBE0, an unscreened hybrid with a share of 1/ε∞ = 0.247 of exact exchange (with ε∞ from r²SCAN in our DFT code); the meta-GGA r²SCAN; or the GGA PBEsol. With less exact exchange a trapped carrier tends to spread further. The cell has 168 sites, on r²SCAN's lattice from our DFT code, with the Γ point alone, a cutoff of 405 eV and the PAW files Ga_d_GW, In_d, O and Zn_GW. The starting structure and the spin came from an earlier search over sites, shapes and spins, in r²SCAN and HSE06 in our DFT code. HSE06 relaxed it at that spin, aiming at forces under 0.05 eV/Å. Each method was then made self-consistent at that one structure and spin, from HSE06's orbitals. The contact term includes VASP's perturbative term for the core's polarisation at O, which VASP finds with a GGA's potential in every method. It leaves out the frozen core's polarisation at Ga and In. The calculation is scalar-relativistic, with no spin–orbit coupling, and so has no g shift and no orbital term. It has no vibrations either. Nuclear spins, moments and abundances are from EasySpin's table, after Stone (IAEA INDC(NDS)-0658 and 0650).", "lab_check": "For nuclei other than transition-metal guests' own, the method passed its check against 73 measured couplings of 45 centres: HSE06's median error in a coupling's size was 7%, with 65 within 30%. DD-PBE0's was 7%, r²SCAN's 10% and PBEsol's 19%. HSE06's median error in 16 measured quadrupole couplings' sizes was 8%, and 58 of 71 centres had the point group of their source's model. Signs weren't checked, and many of the measured values were read from abstracts or from others' tables. Another 8 measured centres have no finished calculation.", "known_error": "In tests in HSE06 on a few centres, the largest coupling of the atom with the most spin changed by up to 7% in a cell twice as large (5 centres, in SiC, AlN, Si₃N₄ and HfO₂), by up to 3% with a higher cutoff and finer grids (9 centres), and by under 1% when relaxed further (10). In the first two of those tests, weaker couplings changed by up to 11% and 6%. All of those were at the Γ point. For five more centres in smaller cells of InGaZnO₄, In₂O₃ and ZnO, three of them at a mean-value point, the higher cutoff and finer grids changed none by over 4%. In narrower gaps the spin reaches further, and the errors are larger: for Se⁺ in Si, in PBEsol, 512 sites on a mesh changed the nearest Si's coupling by about 20%, and a weaker one by over a factor of two. Each PAW file was tested on a few small radicals or free ions, against all-electron X2C in PySCF in the same functional, with the coupling's operator by our own code. Each isotope below has VASP's error in a for the worst test with s-like spin, and for the worst with pure p or d spin, whose a comes from polarisation alone, where there was such a test. Those errors are percentages of the all-electron HSE06 value, and a positive one lies on the side away from zero. With p or d spin, much of r²SCAN's and PBEsol's difference from HSE06 in a is this error in the core's treatment, so b and the atoms' spins compare the functionals more fairly. The field gradients weren't tested in that way. Quadrupole couplings of B, Zn, Ga, Ge and In may be somewhat off. Searching 61 defects again, with three times the random moves, found a lower state at 7 of their 183 stable charges (4%).", "definitions": "Couplings are for H = S·A·I, with the state's whole spin S, and include the sign of the isotope's magnetic moment. The isotropic part a is the contact term. The axial part b is half of the dipolar principal value of largest size, so an axial tensor has a + 2b along its axis and a − b across it. At g = 2, 28.0 MHz splits a line by 1 mT. Vzz is the electric field gradient's principal value of largest size, and η is |Vxx − Vyy|/|Vzz|. In the methods other than HSE06, b and Vzz are from the principal values whose axes lie nearest to HSE06's. An atom's spin is the net spin, in electrons, of all the space that is nearer to it than to any other atom, so a vacancy's is shared among its neighbours. The parts by angular momentum are those within its PAW sphere, which misses much of a diffuse orbital and can take in some of a neighbour's. Places are in Å from the defect's middle. They and the axes are in the Cartesian frame of the primitive cell below. A small v is a vacancy.", "structure_in_HSE06": {"in_words": "One O lies between the sites, with 1 O at 1.31 Å and 1 In at 2.27 Å. A 5-fold site of Zn is empty, 2.82 Å from the O. A 5-fold site of Zn is empty, 1.38 Å from the O. A 4-fold site of O is empty, 1.22 Å from the O. A host's atom between the sites, with an empty site beside it, has sometimes just swung aside, with its bonds whole.", "atoms_as_element_x_y_z_spin": ["O 0.13 0.40 -0.33 0.51", "O 0.84 0.26 0.76 0.47", "O 1.09 -2.08 -1.28 0.01", "O -0.52 2.88 1.23 0.00", "O 2.89 -3.03 1.26 0.00", "O -2.43 -0.24 1.11 0.00", "O -0.80 -3.09 1.07 0.00", "In 1.19 -0.23 -2.23 0.00", "In -2.37 -0.22 -2.31 0.00", "In -0.57 2.87 -2.28 0.00", "O 1.16 -1.92 3.18 0.00", "O -0.48 0.87 3.25 0.00", "O 1.00 1.72 -3.08 0.00", "O -2.14 1.71 -3.22 0.00", "O -0.61 -0.99 -3.24 0.00", "O 2.82 0.84 -1.12 0.00", "Ga 2.75 0.88 0.79 0.00"]}, "spin_on_all_atoms_by_element": {"HSE06": {"Ga": 0.0, "In": 0.0, "O": 1.0, "Zn": 0.0}, "DD-PBE0": {"Ga": 0.0, "In": 0.0, "O": 1.0, "Zn": 0.0}, "r²SCAN": {"Ga": 0.0, "In": 0.0, "O": 1.0, "Zn": 0.0}, "PBEsol": {"Ga": 0.0, "In": 0.01, "O": 0.99, "Zn": 0.0}}, "isotopes": {"¹⁷O": {"I": "5/2", "γ/2π_MHz/T": -5.774, "Q_barn": -0.0256, "natural_abundance_percent": 0.038, "tests_on_radicals": {"with s-like spin": {"all_electron_a_in_HSE06_MHz": -275, "VASP's_error_percent": {"HSE06": 3, "r²SCAN": 15, "PBEsol": 6}}, "with pure p spin": {"all_electron_a_in_HSE06_MHz": -58.8, "VASP's_error_percent": {"HSE06": 5, "r²SCAN": 69, "PBEsol": 19}}, "VASP's_error_in_b_in_HSE06_percent": 2}}, "¹¹⁵In": {"I": "9/2", "γ/2π_MHz/T": 9.386, "Q_barn": 0.77, "natural_abundance_percent": 95.71, "tests_on_radicals": {"with s-like spin": {"all_electron_a_in_HSE06_MHz": 3007, "VASP's_error_percent": {"HSE06": -3, "r²SCAN": 0, "PBEsol": 1}}, "with pure p spin": {"all_electron_a_in_HSE06_MHz": -489, "VASP's_error_percent": {"HSE06": -3, "r²SCAN": 2, "PBEsol": -2}}, "VASP's_error_in_b_in_HSE06_percent": 0}}, "⁶⁹Ga": {"I": "3/2", "γ/2π_MHz/T": 10.248, "Q_barn": 0.171, "natural_abundance_percent": 60.108, "tests_on_radicals": {"with s-like spin": {"all_electron_a_in_HSE06_MHz": 1783, "VASP's_error_percent": {"HSE06": -1, "r²SCAN": -3, "PBEsol": 0}}, "with pure p spin": {"all_electron_a_in_HSE06_MHz": -310, "VASP's_error_percent": {"HSE06": 22, "r²SCAN": 31, "PBEsol": 5}}, "VASP's_error_in_b_in_HSE06_percent": -2}}}, "about_the_shells": "No symmetry was imposed on the runs. The approximate point group has those of the crystal's operations that keep the nearby atoms within 0.07 Å (0.2 Å in a flexible network, if its bonds match), and the main spins and their couplings within 15%, in HSE06 or on a mesh if one was run. Spins and tensors are averaged over it, since the supercell and its k-point often have less symmetry than the defect. Where they split like nuclei by more than that, the group found is too low. A shell is the nuclei of one element that lie about as far from the defect's middle and whose principal values match within about 5% of the largest, by symmetry or by chance. Its values are their mean, and its place, neighbours and axis are those of one of them. Only the defect's own atoms, those with the most spin and the most strongly coupled are given, and none that lies nearly as close to the defect's image in the next cell. The values are for one frozen structure, whose spin can be gathered on fewer atoms than ESR finds. A real centre that hops or tunnels between like distortions shows their average, and one on another of the host's sites may differ.", "approximate_point_group": "C1", "shells": [{"nucleus": "¹⁷O", "count": 1, "role": "the defect's own and the one with the most spin in HSE06", "place_Å": "0.13 0.40 -0.33", "neighbours": "1 O at 1.31 Å and 1 In at 2.27 Å", "spin_on_each_atom": {"HSE06": 0.508, "DD-PBE0": 0.508, "r²SCAN": 0.5, "PBEsol": 0.484}, "spin_in_its_sphere_in_HSE06": {"s": 0.009, "p": 0.416}, "isotropic_a_MHz": {"HSE06": -45.3, "DD-PBE0": -44.6, "r²SCAN": -70.1, "PBEsol": -20.4}, "core's_part_of_a_in_HSE06_MHz": 72.7, "axial_b_MHz": {"HSE06": -87.9, "DD-PBE0": -87.9, "r²SCAN": -86.5, "PBEsol": -80.5}, "principal_values_in_HSE06_MHz": [-221, 44.7, 40.4], "axis_of_b_in_HSE06": "-0.10 0.98 0.16", "quadrupole_coupling_eQVzz/h_MHz": {"HSE06": 15.3, "DD-PBE0": 15.3, "r²SCAN": 15.1, "PBEsol": 14.2}, "η_in_HSE06": 0.87}, {"nucleus": "¹⁷O", "count": 1, "place_Å": "0.84 0.26 0.76", "from_the_nearest_atom_with_the_most_spin_Å": 1.31, "neighbours": "1 O at 1.31 Å and 1 Ga at 2.00 Å", "spin_on_each_atom": {"HSE06": 0.469, "DD-PBE0": 0.469, "r²SCAN": 0.464, "PBEsol": 0.453}, "spin_in_its_sphere_in_HSE06": {"s": 0.008, "p": 0.385}, "isotropic_a_MHz": {"HSE06": -44.1, "DD-PBE0": -43.4, "r²SCAN": -64.0, "PBEsol": -18.7}, "core's_part_of_a_in_HSE06_MHz": 68.1, "axial_b_MHz": {"HSE06": -82.0, "DD-PBE0": -82.1, "r²SCAN": -80.6, "PBEsol": -75.8}, "principal_values_in_HSE06_MHz": [-208, 40.8, 35.2], "axis_of_b_in_HSE06": "-0.14 0.97 0.19", "quadrupole_coupling_eQVzz/h_MHz": {"HSE06": -13.7, "DD-PBE0": -13.7, "r²SCAN": -13.8, "PBEsol": -13.1}, "η_in_HSE06": 0.83}, {"nucleus": "¹¹⁵In", "count": 1, "place_Å": "1.19 -0.23 -2.23", "from_the_nearest_atom_with_the_most_spin_Å": 2.27, "neighbours": "6 O at 2.08 to 2.27 Å", "spin_on_each_atom": {"HSE06": 0.001, "DD-PBE0": 0.001, "r²SCAN": 0.001, "PBEsol": 0.002}, "spin_in_its_sphere_in_HSE06": {"s": -0.002, "d": 0.002}, "isotropic_a_MHz": {"HSE06": -47.4, "DD-PBE0": -46.2, "r²SCAN": -61.2, "PBEsol": -49.6}, "axial_b_MHz": {"HSE06": 2.27, "DD-PBE0": 2.3, "r²SCAN": 2.02, "PBEsol": 2.65}, "principal_values_in_HSE06_MHz": [-49.9, -49.5, -42.9], "axis_of_b_in_HSE06": "-0.57 0.22 0.79", "quadrupole_coupling_eQVzz/h_MHz": {"HSE06": -209, "DD-PBE0": -209, "r²SCAN": -196, "PBEsol": -192}, "η_in_HSE06": 0.62}, {"nucleus": "⁶⁹Ga", "count": 1, "place_Å": "2.75 0.88 0.79", "from_the_nearest_atom_with_the_most_spin_Å": 2.89, "neighbours": "5 O at 1.88 to 2.06 Å", "spin_on_each_atom": {"HSE06": -0.001, "DD-PBE0": -0.001, "r²SCAN": -0.002, "PBEsol": 0.0}, "spin_in_its_sphere_in_HSE06": {"s": -0.002, "p": -0.003, "d": 0.002}, "isotropic_a_MHz": {"HSE06": -44.7, "DD-PBE0": -44.1, "r²SCAN": -61.0, "PBEsol": -53.6}, "axial_b_MHz": {"HSE06": 1.57, "DD-PBE0": 1.57, "r²SCAN": 1.68, "PBEsol": 1.8}, "principal_values_in_HSE06_MHz": [-47.0, -45.5, -41.6], "axis_of_b_in_HSE06": "0.80 -0.59 -0.05", "quadrupole_coupling_eQVzz/h_MHz": {"HSE06": 25.3, "DD-PBE0": 25.3, "r²SCAN": 24.0, "PBEsol": 23.4}, "η_in_HSE06": 0.17}, {"nucleus": "¹¹⁵In", "count": 1, "place_Å": "-0.57 2.87 -2.28", "from_the_nearest_atom_with_the_most_spin_Å": 3.23, "neighbours": "5 O at 2.09 to 2.18 Å", "spin_on_each_atom": {"HSE06": 0.002, "DD-PBE0": 0.002, "r²SCAN": 0.002, "PBEsol": 0.003}, "isotropic_a_MHz": {"HSE06": -6.16, "DD-PBE0": -6.05, "r²SCAN": -7.0, "PBEsol": -3.34}, "axial_b_MHz": {"HSE06": 0.75, "DD-PBE0": 0.75, "r²SCAN": 0.79, "PBEsol": 1.03}, "principal_values_in_HSE06_MHz": [-7.03, -6.78, -4.66], "axis_of_b_in_HSE06": "-0.06 0.73 -0.68", "quadrupole_coupling_eQVzz/h_MHz": {"HSE06": 273, "DD-PBE0": 273, "r²SCAN": 259, "PBEsol": 261}, "η_in_HSE06": 0.57}, {"nucleus": "¹¹⁵In", "count": 1, "place_Å": "-0.57 -3.00 -2.11", "from_the_nearest_atom_with_the_most_spin_Å": 3.9, "neighbours": "6 O at 2.07 to 2.30 Å", "spin_on_each_atom": {"HSE06": 0.0, "DD-PBE0": 0.0, "r²SCAN": 0.0, "PBEsol": 0.0}, "isotropic_a_MHz": {"HSE06": -4.91, "DD-PBE0": -4.76, "r²SCAN": -6.76, "PBEsol": -7.72}, "axial_b_MHz": {"HSE06": 0.22, "DD-PBE0": 0.22, "r²SCAN": 0.23, "PBEsol": 0.22}, "principal_values_in_HSE06_MHz": [-5.24, -5.03, -4.47], "axis_of_b_in_HSE06": "0.06 0.89 0.46", "quadrupole_coupling_eQVzz/h_MHz": {"HSE06": -249, "DD-PBE0": -249, "r²SCAN": -235, "PBEsol": -233}, "η_in_HSE06": 0.78}, {"nucleus": "¹¹⁵In", "count": 1, "place_Å": "2.72 -3.01 -2.18", "from_the_nearest_atom_with_the_most_spin_Å": 4.67, "neighbours": "6 O at 2.08 to 2.27 Å", "spin_on_each_atom": {"HSE06": 0.0, "DD-PBE0": 0.0, "r²SCAN": 0.001, "PBEsol": 0.001}, "isotropic_a_MHz": {"HSE06": -1.35, "DD-PBE0": -1.05, "r²SCAN": -0.4, "PBEsol": 2.63}, "axial_b_MHz": {"HSE06": 0.54, "DD-PBE0": 0.54, "r²SCAN": 0.78, "PBEsol": 1.03}, "principal_values_in_HSE06_MHz": [-1.98, -1.79, -0.27], "axis_of_b_in_HSE06": "0.69 -0.31 -0.65", "quadrupole_coupling_eQVzz/h_MHz": {"HSE06": 242, "DD-PBE0": 242, "r²SCAN": 230, "PBEsol": 232}, "η_in_HSE06": 0.87}, {"nucleus": "⁶⁹Ga", "count": 1, "place_Å": "1.04 -0.12 3.49", "from_the_nearest_atom_with_the_most_spin_Å": 3.96, "neighbours": "4 O at 1.83 to 1.88 Å", "spin_on_each_atom": {"HSE06": 0.0, "DD-PBE0": 0.0, "r²SCAN": 0.0, "PBEsol": -0.001}, "isotropic_a_MHz": {"HSE06": 0.49, "DD-PBE0": 0.52, "r²SCAN": 0.67, "PBEsol": -0.79}, "axial_b_MHz": {"HSE06": 0.5, "DD-PBE0": 0.5, "r²SCAN": 0.48, "PBEsol": 0.46}, "principal_values_in_HSE06_MHz": [1.49, -0.03, 0.02], "axis_of_b_in_HSE06": "0.10 -0.20 0.98", "quadrupole_coupling_eQVzz/h_MHz": {"HSE06": -24.4, "DD-PBE0": -24.4, "r²SCAN": -23.1, "PBEsol": -22.4}, "η_in_HSE06": 0.59}], "agreement_between_methods": {"about": "Each is against HSE06. The overlap is 1 − Σ|s − s′|/Σ(|s| + |s′|) over all atoms, and is 1 where their spins are the same. The counts and the mean are over the shells above that have a principal value of 5 MHz or more in HSE06, and the mean is of the changes' sizes, in the principal value whose axis lies nearest to that of HSE06's largest. DD-PBE0 has nearly HSE06's share of exact exchange in this host, so their agreement is little test.", "DD-PBE0": {"overlap_of_the_atoms'_spins": 1.0, "shells_with_the_same_sign_of_a": "6 of 6", "same_strongest_shell": true, "mean_change_in_the_largest_principal_value_percent": 1}, "r²SCAN": {"overlap_of_the_atoms'_spins": 0.98, "shells_with_the_same_sign_of_a": "6 of 6", "same_strongest_shell": true, "mean_change_in_the_largest_principal_value_percent": 22}, "PBEsol": {"overlap_of_the_atoms'_spins": 0.96, "shells_with_the_same_sign_of_a": "6 of 6", "same_strongest_shell": true, "mean_change_in_the_largest_principal_value_percent": 25}}, "host_crystal": {"space_group": "P2/m", "primitive_cell_Å": ["6.6346 0.0248 0.0275", "-1.6479 2.8543 0.0000", "1.6985 0.9806 8.6074"], "supercell_matrix": [[-2, -3, 1], [0, 3, -1], [-1, -3, -1]], "nearest_image_Å": 13.2}, "run_times": ["a rough start in PBEsol or PBEsol+U, an HSE06 relaxation, and the couplings in HSE06 and then in the three other methods, in VASP (166 atoms): 12,668 s on 32 vCPUs (AMD EPYC)."]}